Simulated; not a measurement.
{"formula": "OsP2", "space_group": "Pnnm", "property": "the gap and the moments in a hybrid functional", "method": {"name": "a hybrid functional, starting from the crystal as relaxed in r²SCAN", "program": "dft", "settings": {"hybrid": "r2SCANh"}, "run_in": "r²SCANh", "as_run": ["The DFT code calculated the crystal as relaxed in r²SCAN, with no atom moved, in r²SCANh, which has 10% exact exchange at every range, with the rest of exchange and correlation from r²SCAN."], "in_general": "Bands and any moments are made self-consistent in the hybrid from the ground state's magnetic order, with atoms held and without spin–orbit coupling. The less a crystal screens, the more exact exchange it needs. In our tests against 125 nonmagnetic solids' measured gaps, HSE06 was mostly nearer where PBE0 gave under 5 eV, which averaged 0.5 too wide. PBE0 was nearer above. Beyond 6.5 eV both fell short. The DFT code gives the levels and the moments, and our own scripts find the band edges among them."}, "notes": ["The DFT code calculated the crystal as relaxed in r²SCAN, with no atom moved, in r²SCANh, which has 10% exact exchange at every range, with the rest of exchange and correlation from r²SCAN."], "values": {"band_gap_by_r²SCANh_in_eV": 1.39}, "structure": {"cell": {"a": 5.101, "b": 5.909, "c": 2.943}, "sites": [["Os", "2a", 0, 0, 0], ["P", "4g", 0.1633, 0.3729, 0]], "relaxed_in": "r²SCAN", "starting_structure": "a measured one from the Crystallography Open Database"}, "notes_on_the_results": {"notes": ["Band gap (r²SCANh): 1.39 eV, indirect, from a point near k = (0, 0.37, 0.19) to a point near k = (0, 0, 0.15). The least direct gap is 1.76 eV, at a point near k = (0, 0, 0.06). r²SCAN's own gap is 0.90 eV, and its least direct gap is 1.20 eV. Here k is in the reciprocal axes of the conventional cell."]}, "run_times": {"this_calculation": ["r²SCANh single point (6 atoms, 250 k-points): 19 s on 16 vCPUs (Intel Xeon).", "r²SCANh single point with band energies (6 atoms, 250 k-points, bands at 11 k-points): 20 s on 16 vCPUs (Intel Xeon).", "Together these used 10 vCPU-minutes."]}}